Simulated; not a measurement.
{"formula": "Ta3Mo5", "space_group": "Immm", "property": "surface energy and work function", "of": {"face": "(0 1 1)", "terminations": ["Ta, with Mo at 0.57 Å, Mo at 1.09 Å, Ta at 1.65 Å, Mo at 2.19 Å and Ta at 2.74 Å beneath it as cut", "Mo, with Mo at 0.52 Å, Ta at 1.08 Å, Mo at 1.63 Å and Ta at 2.18 Å beneath it as cut"]}, "method": {"name": "r²SCAN on a slab", "program": "dft", "known_error": "In our r²SCAN tests, work functions were 0.2 eV too low on average and up to 0.7 (37 faces of 16 crystals), and five elements' mean surface energies within 21% of measurement; compounds' are untested."}, "notes": ["The surface stress is rough: in our test on one face of a metal, it went from 0.8 to 1.9 N/m with the mesh and the thickness.", "The cut breaks 33.5 Ta–Mo (2.77 to 3.17 Å), 20.1 Mo–Mo (2.77 to 3.25 Å) and 6.7 Ta–Ta (3.20 Å) bonds per nm², for the two new faces together.", "The slab's two sides differ, so its energy and stress are their means, and any pair of numbers is in the order of the terminations.", "The slab is bare and stoichiometric. A learned potential (PET-OMat) chose its cut and starting positions, from which r²SCAN relaxed it, with its middle held. A reconstruction may have been missed, and no other thickness was tried.", "The values leave out spin–orbit coupling."], "structure": {"cell": {"a": 3.198, "b": 4.524, "c": 18.127}, "sites": [["Ta", "2a", 0, 0, 0], ["Ta", "4j", 0.5, 0, 0.3753], ["Mo", "2c", 0.5, 0.5, 0], ["Mo", "4i", 0, 0, 0.2474], ["Mo", "4j", 0.5, 0, 0.1287]], "relaxed_in": "r²SCAN", "starting_structure": "a calculated one from the Alexandria database", "slab": {"atoms": 24, "thickness_A": 13.2, "surface_cell": {"a": 3.2, "b": 9.48, "gamma": 80.3}}}, "values": {"mean_surface_energy_J_per_m2": 3.28, "work_function_eV": [4.19, 4.3], "mean_tensile_surface_stress_averaged_over_directions_N_per_m": 2.7, "outer_atoms_move_out_from_slab_middle_A": [{"Ta": -0.2}, {"Mo": -0.17}]}, "ground_state": {"method": "r²SCAN", "program": "dft", "energy_above_hull_meV_per_atom": 4, "magnetic_order": "none"}, "notes_on_the_results": {"notes": ["Another cut of this face gives 3.3 J/m², as the mean of its two sides.", "Another cut of this face gives 3.29 J/m²."]}, "run_times": {"this_property": ["The learned potential PET-OMat, first guess at the structure, which DFT may not use (8 atoms): 8 s on 4 vCPUs (AMD EPYC).", "The learned potential PET-OMat, screening and relaxations of candidate slabs, 3 runs (at most 112 atoms): from 28 s (1 face) to 2.8 min (14 faces) on 16 vCPUs, summing to 3.8 min.", "r²SCAN relaxation in a fixed cell, 7 runs (cell with vacuum): from 25 s (16 atoms, 96 k-points, 5 steps) to 82 s (48 atoms, 24 k-points, 6 steps) on 16 vCPUs (AMD EPYC), summing to 6.4 min.", "r²SCAN single point, 12 runs: from 27 s (16 atoms, 204 k-points, cell with vacuum) to 99 s (8 atoms, 1,530 k-points) on 16 vCPUs, summing to 11 min.", "Together these used 5.7 vCPU-hours.", "These runs were for 7 cuts of its faces together."]}}